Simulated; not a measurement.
{"formula": "Cs3W2Cl9", "space_group": "P6_3/mmc", "property": "orbital make-up of the electronic states", "method": {"name": "r²SCAN+U+rVV10 (U = 3 eV on W), with Löwdin's projections of the states", "program": "our DFT code", "known_error": "In our tests on eleven compounds of Cr to Ni, VASP's U, which acts on other orbitals than our DFT code's, gave the d states 1 to 9 points more of the valence edge, in one made the lowest empty state another band's, and moved the d states' centre up by up to 0.4 eV and the anion's p down by up to 0.6 in the five where those were compared, while another choice of orbitals often changes a share by 10 to 60% of itself."}, "notes": ["Our DFT code projects the states on free atoms' orbitals, made orthogonal by Löwdin's method, and our own script averages over energy, so counts and shares are approximate.", "A shell's centre is the mean energy of the middle 80% of its filled states, over all its element's atoms, and its marks are the means around their 10% and 90% points. Its count includes its share of the bonds, so a formally empty shell has one too.", "Energies are from the valence-band top, and states are counted down to −17 eV. A shell may have gaps between its marks, so its centre is a mean and needn't be a level. Weight in a distant band can pull a mark far out, and the centre too.", "The U lowers the filled states of the shell that it acts on and raises the empty ones, so these figures depend on its size.", "The shares of the highest filled and the lowest empty state are means over any states that are degenerate with them. Those within 0.3 eV can differ, since a flatter band nearby can outweigh that state.", "The rest of the states lies in shells that aren't named, such as most elements' outer s, or in no orbital, as between the atoms. Most metals' empty p shells aren't projected on, so their neighbours' counts and shares take in part of that weight.", "The empty d shell of Cs isn't projected on, so the other atoms' shares take in part of that weight.", "These states are calculated without spin–orbit coupling, which would split Cs 5p and W 5d.", "The remaining notes are on the crystal's structure and ground state.", "The magnetic orders were compared without spin–orbit coupling, which is strong on W, and can change which is lowest.", "r²SCAN+U+rVV10 can choose the wrong magnetic order, or give one to a crystal that really has none."], "caution": "The crystal's structure or ground state is in some doubt; see the notes after the results.", "values": {"filled_shells": {"Cs 5p": {"electrons_per_atom": 6.0, "centre_eV": -6.99, "lower_mark_eV": -7.2, "upper_mark_eV": -6.5}, "W 5d": {"electrons_per_atom": 4.5, "centre_eV": -2.68, "lower_mark_eV": null, "upper_mark_eV": -0.1}, "Cl 3p": {"electrons_per_atom": 5.5, "centre_eV": -2.71, "lower_mark_eV": -4.6, "upper_mark_eV": -1.2}}, "shares_within_0.3_eV_of_the_valence_band_top_percent": {"W 5d": 50, "Cl 3p": 47, "the rest": 3}, "shares_within_0.3_eV_of_the_conduction_band_bottom_percent": {"W 5d": 76, "Cl 3p": 13, "the rest": 11}, "shares_of_the_highest_filled_state_percent": {"Cl 3p": 49, "W 5d": 49, "the rest": 1}, "shares_of_the_lowest_empty_state_percent": {"W 5d": 74, "Cl 3p": 11, "the rest": 14}}, "structure": {"cell": {"a": 7.236, "c": 17.91}, "sites": [["Cs", "2b", 0, 0, 0.25], ["Cs", "4f", "1/3", "2/3", 0.0742], ["W", "4f", "1/3", "2/3", 0.6653], ["Cl", "6h", 0.5043, 0.0086, 0.25], ["Cl", "12k", 0.1733, 0.3466, 0.5906]], "relaxed_in": "r²SCAN+U+rVV10 (U = 3 eV on W)", "starting_structure": "a measured one from the Crystallography Open Database"}, "ground_state": {"method": "r²SCAN+U+rVV10", "program": "our DFT code", "energy_above_hull_meV_per_atom": 0, "magnetic_order": "antiferromagnetic"}, "notes_on_the_results": {"notes": ["Part of W 5d lies far down, among the s bands, which pull its lower mark down to −7.2 eV, so that isn't given as a value.", "The highest energy at which Cs 5p holds most of the states is −6.83 eV, and the next band begins 1.05 eV above that.", "The remaining notes are on the crystal's structure and ground state.", "The lowest calculated mixture of competing phases rests on the fitted energy of W, with which that metal's compounds are usually off by 0.1 eV for each of its atoms, and seldom by over 0.3. Alloys and other metal-rich compounds of W are left out in r²SCAN+U+rVV10, and one of them might lower the mixture.", "The ground state's band edges weren't searched for again with spin–orbit coupling, so its gap with that may be too wide.", "The gap in r²SCAN+U+rVV10 may be too narrow, but a U on Mo or W can also open a gap in a crystal that is really a metal.", "A U works against bonds between atoms of Mo or W, and favours moments in their place: in our tests with r²SCAN, it removed the pairs of MoO₂'s measured structure, and took the real La₂Mo₂O₇ from 9 to 67 meV per atom above the hull. Here such atoms have moments and lie near enough to bond, so those moments, the structure and any gap may be false, and the crystal may seem more stable than it is."]}, "run_times": {"this_property": ["Our DFT code, r²SCAN+U+rVV10 single point with density of states (56 atoms, 36 k-points, 160-point k-mesh for the density of states, spin-polarised): 9.5 min on 16 vCPUs (AMD EPYC)."]}}